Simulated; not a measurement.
{"property": "adsorption energy", "adsorbate": "WF6", "adsorbate_name": "tungsten hexafluoride", "adsorbate_formula": "F6W", "surface": "bare α-MoO₃(010)", "series": ["Adsorption of WF6 on bare oxides, changing the oxide"], "definition": "The energy of the slab with one adsorbate, less those of the relaxed clean slab and the free adsorbate, so that a negative one means binding. It has no zero-point, thermal or spin–orbit term.", "method": "Plane-wave PAW DFT, with a dipole correction and Gaussian smearing of 0.01 eV, extrapolated to none. r²SCAN+rVV10 relaxed the slabs at a cutoff of 570 eV with a shifted 2×2 mesh. rev-vdW-DF2, RPBE-D3, HSE06-D3 and ωB97M-V are self-consistent single points on those structures, at 510 eV (570 for ωB97M-V). D3 is the dftd3 library's, with zero damping for RPBE and Becke–Johnson damping for HSE06. The free adsorbate is in a box, at Γ. The DFT code's cutoffs are the middle of a smooth edge, and its single points have its search for lower electronic states. The slab's runs have no spin, and that with the adsorbate was tested for a magnetic state.", "slab": "The slab was cut from the bulk crystal, with one double layer of octahedra, of which the lower Mo and two in three of their O are held. Its cell has 54 O and 18 Mo, and one adsorbate on one side, which is 0.77 per nm².", "search": "The learned potential PET-MAD with D3 and another learned potential proposed poses from 240 starts and 48 further moves. DFT took a few steps in 10 trials, and went on to relax 4. The search was for the whole molecule, and didn't look for its reactions, whose products may lie much lower. Starts were put in contact, so a barrier may lie between the gas and a structure here.", "known_errors": "Against 25 measured energies of small molecules on bare MgO, TiO₂ and ZnO, r²SCAN+rVV10 passed our check. It missed them by 0.12 eV on average (20% of their mean), always binding too strongly, and changes between like cases by 0.08 eV (23%). The other methods' errors in the energies were 9% in rev-vdW-DF2, 17% in RPBE-D3, 24% in HSE06-D3 and 19% in ωB97M-V. None of those adsorbates had F or W, so this case counts as unchecked. In 76 adsorptions of molecules on silicon and, less often, its oxide and nitride, mostly weak ones, the mean differences from our values corrected to CCSD(T) were 8% (0.05 eV) for r²SCAN+rVV10, 10% for rev-vdW-DF2, 12% for ωB97M-V, 15% for RPBE-D3 and 17% for HSE06-D3. In 70 random cases, two searches that were at least as thorough as this one differed by over 0.05 eV in five (by up to 1.2 eV, or about 50%), and in a sixth only one of them found a minimum with the molecule whole. So a lower structure is missed in a few per cent or more. In 25 cases, 1.3 to 2 times the area moved the energy by 0.02 eV on average (1%), and 0.19 at most. In 27 cases on nine crystalline faces, a slab half as thick again moved it by 0.01 eV on average (1%) and 0.08 at most, but on rutile TiO₂(110) the thickness moved it by up to 0.3 eV (12%).", "notes": ["The face's indices are those of the setting Pbnm. The slab is one sheet, which is too thin for a step that removes Mo."], "adsorption_energy_eV": {"r²SCAN+rVV10": -0.4, "rev-vdW-DF2": -0.22, "RPBE-D3": -0.29, "HSE06-D3": -0.37, "ωB97M-V": -0.38}, "agreement": "The 5 functionals agree on the sign. They span 0.18 eV, or 45% of r²SCAN+rVV10's value.", "in_r²SCAN+rVV10": {"geometry": {"about": "A bond here is a distance within 0.4 Å of the sum of two covalent radii, or 0.3 Å with H.", "binding": "No atom of it is within bonding distance of the surface, and it has no ordinary hydrogen bond.", "pair_that_comes_nearest_to_a_bond_ang": {"adsorbate F to surface Mo": 3.38}, "height_of_its_lowest_F_over_the_outermost_O_ang": 0.54, "its_most_changed_bonds_free_and_adsorbed_ang": {"W–F": [[1.838, 1.855], [1.838, 1.833], [1.838, 1.836], [1.838, 1.836]]}, "largest_move_in_the_slab_but_for_H_ang": {"O": 0.07}, "shortest_distance_to_its_periodic_images_ang": 7.36}, "parts_of_the_energy_eV": {"straining_the_slab": 0.01, "straining_the_adsorbate": 0.01, "joining_the_two_in_those_shapes": -0.42}, "rVV10's_term_within_the_whole_eV": -0.28, "bader_charges_e": {"net_on_the_adsorbate's_atoms": -0.01}, "dipole_of_the_free_adsorbate_debye": 0.0, "shift_of_the_vacuum_level_on_adsorption_eV": -0.11, "other_relaxed_structures": [{"binding": "Its W is bonded to 1 O of the surface.", "closest_bonds": ["adsorbate W (which had bonds to 6 F) to surface O (which had bonds to 1 Mo), 2.41 Å"], "energy_from_the_same_zero_eV": 0.07}], "structure": {"about": "In Å, from the slab's nearest atom, with z along the outward normal.", "cell_ang": [[11.036, 0.0, 0.0], [0.0, 11.71, 0.0], [0.0, 0.0, 27.0]], "adsorbate": ["W -1.90 -1.99 2.38", "F -1.90 -3.82 2.37", "F -1.90 -0.15 2.37", "F -1.89 -1.99 4.21", "F -3.73 -1.99 2.37", "F -0.06 -1.99 2.36", "F -1.90 -1.99 0.53"], "nearest_atoms_of_the_slab": ["O 0.00 0.00 0.00", "O -3.79 0.00 0.00", "O 0.00 -3.99 -0.01", "O -3.79 -3.99 -0.01", "O -0.05 -2.05 -1.86", "O -3.75 -2.05 -1.86", "O -1.90 -0.19 -2.17", "Mo -0.05 -3.79 -1.66", "Mo -3.74 -3.79 -1.66", "O -1.90 -4.08 -2.18", "Mo -0.05 0.12 -1.66", "Mo -3.74 0.12 -1.66"]}}, "orbital_levels_from_the_vacuum_eV": {"about": "A thin slab's edges differ from a thick crystal's, and may be those of either face. An empty level within 1.2 eV of the vacuum is left out.", "r²SCAN+rVV10": {"clean_slab_over_the_whole_zone": {"highest_filled": -8.9, "lowest_empty": -6.58}, "free_adsorbate": {"highest_filled": -11.17, "lowest_empty": -5.23}, "clean_slab_on_the_mesh": {"highest_filled": -9.01, "lowest_empty": -6.4}, "with_the_adsorbate_on_the_mesh": {"highest_filled": -8.9, "lowest_empty": -6.29, "shares_of_those_on_the_adsorbate": [0.0, 0.0]}}, "HSE06": {"clean_slab_over_the_whole_zone": {"highest_filled": -9.62, "lowest_empty": -6.35}, "free_adsorbate": {"highest_filled": -12.37, "lowest_empty": -4.98}, "clean_slab_on_the_mesh": {"highest_filled": -9.74, "lowest_empty": -6.15}, "with_the_adsorbate_on_the_mesh": {"highest_filled": -9.63, "lowest_empty": -6.04, "shares_of_those_on_the_adsorbate": [0.0, 0.0]}}}, "runs_below": "They are those on the slab with its adsorbate, and any that ran out of memory. The references' had like inputs, and are left out with their warnings. The first steps were stopped after six on purpose, which the DFT code can call a failure.", "run_times": ["relaxations with a learned potential, and not DFT (79 atoms): 35 s on one shared H100.", "search for poses with the learned potential PET-MAD-S 1.6.0 and D3 (79 atoms): 1,229 s on 16 vCPUs (Intel Xeon).", "r²SCAN+rVV10 first steps from several poses in the DFT code, 3 runs (79 atoms): 214 to 926 s each on 8 vCPUs (AMD EPYC, Intel Xeon).", "r²SCAN+rVV10 relaxation, 3 runs (79 atoms): 57 to 1,399 s each on 8 vCPUs (AMD EPYC, Intel Xeon).", "r²SCAN+rVV10 single point, 2 runs (79 atoms): 660 to 997 s each on 8 vCPUs (Intel Xeon).", "rev-vdW-DF2 and RPBE single points (79 atoms): 60 s on 8 vCPUs (AMD EPYC).", "run in the DFT code that needed more memory, 2 runs: 451 to 1,857 s each on 8 vCPUs (AMD EPYC, Intel Xeon).", "HSE06 single point (79 atoms): 913 s on 16 vCPUs (Intel Xeon).", "ωB97M-V single point (79 atoms): 1,778 s on 16 vCPUs (AMD EPYC)."]}